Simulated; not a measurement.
{"title": "HF breaking the last Si–O back bond of (*O)SiF₃, with a second HF as the proton's relay, on amorphous SiO₂ with 1.4 free OH per nm² (after 2 HF), at site 1", "sort": "cleavage of the last back bond", "process": "chemical etching, by neutral molecules or atoms in a vacuum, with no ions, light or solvent", "equation": "(*O)SiF₃ + HF(g) + HF(g) → *OH + HF(g) + SiF₄(g)", "notation": "A star marks an atom that is bound to the rest of the solid, a dot a dangling bond, and (g) one molecule or atom in the gas.", "surface": "amorphous SiO₂ with 1.4 free OH per nm². On the reacting Si atom, F took the place of OH. The surface had already been through (*O)₃SiF + HF(g) → (*O)₂SiF₂ + *OH. Then came (*O)₂SiF₂ + HF(g) → (*O)SiF₃ + *OH. Each earlier step gave the lowest such product that a search found, whatever its barrier. The values are those of this slab's site 1 alone, and a glass's other sites can differ widely, even with the same formula.", "molecules": ["HF, hydrogen fluoride"], "series": [{"series": "A molecule breaks one of a surface atom's bonds (the etchant: HF; the surface: amorphous SiO₂ with 1.4 free OH per nm²; the site: 1; the bond: to *O (a back bond); the atom's end groups: F₃; the atom's bonds to the solid: 1; the earlier steps: 2 × HF)", "what_changes": "the proton's relay", "here": "HF"}, {"series": "A molecule breaks one of a surface atom's bonds (the etchant: HF; the proton's relay: HF; the atom's end groups: F₃; the atom's bonds to the solid: 1; the earlier steps: 2 × HF; the kind of bond: one to the solid)", "what_changes": "the surface and its site", "here": "amorphous SiO₂ with 1.4 free OH per nm²; site 1; (*O)SiF₃; bond to *O (a back bond)"}, {"series": "A molecule breaks one of a surface atom's bonds (the etchant: HF; the proton's relay: HF; the surface: amorphous SiO₂ with 1.4 free OH per nm²; the site: 1; the atom's end groups at first: F; the kind of bond: one to the solid; the earlier steps' gas: HF)", "what_changes": "the number of earlier steps on that atom", "here": "2, (*O)SiF₃, bond to *O (a back bond)"}], "method": {"slab": "The slab was cut from a glass that the learned potential PET-MAD-S 1.6 quenched from the melt, and that r²SCAN+rVV10 relaxed to zero stress. Its lower part is held, and the cut bonds there are capped with H or OH. That potential chose which silanols to condense, and annealed the top, and r²SCAN+rVV10 then chose among several forms. For this record DFT relaxed all but the 34 held atoms of the slab's 98 (Si₂₉H₉O₅₇F₃), in a periodic cell of 12.05 by 12.04 Å at 91° (1.45 nm²) that is 27.5 Å high. The cell's sides and the held atoms' places were set beforehand, with our DFT code, another plane-wave PAW code.", "dft": "Plane-wave PAW DFT in VASP 6.6.1, with a cutoff of 500 eV, the Γ point alone, Gaussian smearing of 0.01 eV and a dipole correction. Each gas is one molecule in a box, at the same cutoff. The PAW datasets are VASP's F_GW_new, H_GW, O_GW_new and Si, whose projectors are applied in real space on slabs. Structures were converged on r²SCAN+rVV10's own forces, to 0.03 eV/Å unless a doubt says otherwise, by our optimiser, in which a learned potential only chooses the next point. Each energy is then a single point from a fresh start, with its total moment held at a whole number. Where a closed shell on a slab had orbitals that polarise easily, or a narrow gap, a start with opposed moments was tried too, and a triplet if that won, if the gap was narrow or, in r²SCAN+rVV10, if one atom had filled and empty levels close together. A molecule with a small gap was tried at other total moments. Other methods began from r²SCAN+rVV10's moments, and on a slab kept an open shell's total. The lowest state is given, and that search can miss a lower one. The values in HSE06-D3(BJ), rev-vdW-DF2 and RPBE are such single points on r²SCAN+rVV10's structures, and not those methods' own minima or saddles. RPBE has no dispersion term, so can put a state that dispersion binds, as it does a large adsorbed molecule, far too high. Short launches in RPBE start each run, seed its spins, and print the charges of r²SCAN+rVV10's orbitals, which they then hold still. Their energies and forces, of which VASP can warn, aren't used. HSE06's exact exchange is on VASP's coarser grid (PRECFOCK = Fast), which by an estimate puts about 1% of such cases off by 0.02 to 0.05 eV, or over 10% of a small value.", "search": "Paths were searched with the potential PET-MAD (PET-MAD-S 1.6, learned from r²SCAN without spin), with D3(BJ) added. From 1 choice of reacting atoms it relaxed 203 poses with the bonds half made, tried to climb from 27 of them to saddles, and drove the bonds from 16 other starts, and found 40 paths, repeats included. 4 of the lowest paths were then tried in DFT. The record gives one that runs downhill from the gas if there is one, and otherwise the lowest, preferring those without side reactions. Each saddle has a negative curvature in DFT, and was followed down on both sides. A lower path, or another reaction altogether, may exist. Any barrier between the gas and the path's start wasn't searched for in DFT. Beside those counts, a second search from 40 new starts, with another learned potential, offered DFT two further paths. The path that is given came from it. The lowest product was also sought by a second search, from new starts. Adsorbed forms were then sought again, by 236 relaxations on PET-MAD, this time also keeping those in which a proton passes to a base. DFT relaxed 1 of the new forms, which gave the adsorbed complex.", "clusters": "A value “on a cluster” is the slab's in HSE06-D3(BJ), plus the named method's less HSE06-D3(BJ)'s on H5F5OSi2, which is cut from each structure around the reacting atoms, with H on its 3 cut bonds. A gas is its own cluster. Those runs are PySCF's, all-electron and scalar-relativistic (X2C), with density fitting and no counterpoise correction. The functionals are in x2c-TZVPPall with added diffuse functions, and the VV10 and rVV10 terms are evaluated on densities that were converged without them. CCSD(T) is on restricted Hartree–Fock orbitals in x2c-TZVPPall, with a frozen core, and without the empty natural orbitals that MP2 and HSE06 hardly fill. MP2 adds those orbitals and the step to x2c-QZVPPall with diffuse functions, without extrapolating. Whatever the cluster leaves out, such as most of a molecule's binding by dispersion, stays the hybrid's. As a test of the cut, the change from r²SCAN+rVV10 to HSE06-D3(BJ) in the barrier differs by 0.04 eV between cluster and slab, or 5% of that value. In six steps of deposition, ωB97M-V's values on a cluster lay a mean 0.07 eV (6%) from its values on the whole slab in our DFT code, mostly binding more, and 0.19 eV (25%) for one adsorption.", "zero_point_terms": "They are harmonic, from the vibrations of 10 atoms at and around the reacting bonds, with all the others held. DFT's are from central differences of 0.03 Å, which soften the turning of an X–H, so that a free H₂'s or HF's reads up to about 200i cm⁻¹. "}, "known_errors": ["Where 17 saddles from the same search were set against experiments, mostly for small molecules on silicon and metals, r²SCAN+rVV10's energy from the gas was off by 0.38 eV on average (70% of their mean size), and too low in 16. Against seven measured activation energies of eliminations from silanes, halodisilanes and germanes in the gas, r²SCAN+rVV10 with zero-point terms was off by 0.18 eV on average (8%), and missed our mark on the changes between like reactions (0.28 eV off, or about 100% of their mean size). On those molecules ωB97M-V (7%) and CCSD(T) (5%) met our marks. The highest step of one atom's removal didn't predict the measured activation energies of eight whole etches of Si and SiO₂, and missed our mark. Three of those, all by halogens or their atoms, had a stage for which no path to a stable product was found, and the other five were off by 0.8 eV on average (about 80%). These checks, and any counts of repeated searches, are from calculations in our DFT code, another code. The quickest 26 of 28 steps that were searched afresh in both codes had the same sort of outcome, though in one a search found only a part of the path. Their r²SCAN+rVV10 barriers and other energies differed by a mean 0.018 eV (under 2%), and by at most 0.05 eV but for two reaction energies (0.13 and 0.28 eV), whose searches probably found different products. The other 2 weren't compared.", "In a random 44 steps with a whole barrier, a harder search from another seed moved that by a mean 0.04 eV (3%), and lowered no highest saddle by over 0.05 eV, but in two it found only a barrier 0.3 or 0.5 eV (5 or 48%) higher. Of eight with a partial or stray path, it lowered one by 1.05 eV (75% of those barriers' mean). Of 11 with no barrier, it gave a saddle in one. ", "Energies are electronic ones, extrapolated to no smearing, with no zero-point, thermal or entropy terms and no spin–orbit coupling. They hold for this slab and coverage, and the slab's size wasn't varied for this case.", "A lower adsorbed form may still lie nearby. ", "A surface that earlier steps prepared may not be in its lowest form. "], "doubts": ["This is one patch of 1.5 nm² of one glass, whose sites differ from each other and from other patches'. It has strained small rings, and hollows about 5 Å deep. Its two silanols are a vicinal pair, with no hydrogen bond. One top Si is strongly flattened, and may be unusually reactive.", "Some of these results are doubtful; see the notes after them."], "reacting_bonds": {"mechanism_searched": "The reacting Si atom gains F, and the O atom from which it parts gains H. The proton goes by way of a second HF, which takes it and gives up one of its own.", "site_and_mechanism": "by a relay", "bonds_to_form": ["Si79–F99", "F101–H100", "O70–H102"], "bonds_to_break": ["F99–H100", "F101–H102", "Si79–O70"]}, "outcome": "Two saddles were found on the path. The step's largest rise is from the adsorbed complex to the products apart.", "values": [{"quantity": "barrier", "definition": "The energy of saddle 1 less that of the adsorbed complex. It's the path's largest rise from a minimum to a later saddle. The path itself starts 0.58 eV above the latter, and no barrier between those two was calculated.", "eV": {"r²SCAN+rVV10": 0.97, "CCSD(T) on a cluster": 1.32, "HSE06-D3(BJ)": 1.15, "rev-vdW-DF2": 0.99, "RPBE": 1.42, "ωB97M-V on a cluster": 1.17}, "agreement": "The slab's 3 methods with dispersion span 0.18 eV, or 19% of r²SCAN+rVV10's value.", "zero_point_term_to_add_eV": {"r²SCAN+rVV10": -0.09}}, {"quantity": "saddle's energy from the gas", "definition": "The energy of saddle 1 less that of the reactants apart. It's negative where the saddle lies below the gas's level.", "eV": {"r²SCAN+rVV10": -0.28, "CCSD(T) on a cluster": 0.24, "HSE06-D3(BJ)": 0.02, "rev-vdW-DF2": -0.13, "RPBE": 0.72, "ωB97M-V on a cluster": 0.06}, "agreement": "The slab's 3 methods with dispersion lie on both sides of zero, and span 0.30 eV, or 107% of r²SCAN+rVV10's value. RPBE, without dispersion, has the opposite sign to r²SCAN+rVV10. CCSD(T) on a cluster has the opposite sign to r²SCAN+rVV10. ωB97M-V on a cluster has the opposite sign to r²SCAN+rVV10.", "zero_point_term_to_add_eV": {"r²SCAN+rVV10": 0.07}}, {"quantity": "reverse barrier", "definition": "The energy of saddle 1 less that of the path's end. It's the largest such rise on the way back from the path's end.", "eV": {"r²SCAN+rVV10": 0.68, "CCSD(T) on a cluster": 1.0, "HSE06-D3(BJ)": 0.78, "rev-vdW-DF2": 0.65, "RPBE": 0.95, "ωB97M-V on a cluster": 0.85}, "agreement": "The slab's 3 methods with dispersion span 0.13 eV, or 19% of r²SCAN+rVV10's value.", "zero_point_term_to_add_eV": {"r²SCAN+rVV10": -0.09}}, {"quantity": "largest rise", "definition": "Each method's own largest rise from one state to a later one, between the reactants and the products, among the states that it calculated. In r²SCAN+rVV10 it's from the adsorbed complex to the products apart.", "eV": {"r²SCAN+rVV10": 1.3, "CCSD(T) on a cluster": 1.32, "HSE06-D3(BJ)": 1.24, "rev-vdW-DF2": 1.16, "RPBE": 1.42, "ωB97M-V on a cluster": 1.21}, "agreement": "The slab's 3 methods with dispersion span 0.14 eV, or 11% of r²SCAN+rVV10's value.", "zero_point_term_to_add_eV": {"r²SCAN+rVV10": -0.1}}, {"quantity": "adsorption energy", "definition": "The energy of the adsorbed complex less that of the reactants apart. It's negative where the gas binds, before it reacts. Only places near the reacting sites were searched.", "eV": {"r²SCAN+rVV10": -1.25, "CCSD(T) on a cluster": -1.08, "HSE06-D3(BJ)": -1.13, "rev-vdW-DF2": -1.12, "RPBE": -0.7, "ωB97M-V on a cluster": -1.11}, "agreement": "The slab's 3 methods with dispersion agree on the sign, and span 0.13 eV, or 10% of r²SCAN+rVV10's value. RPBE, without dispersion, has the same sign as r²SCAN+rVV10.", "zero_point_term_to_add_eV": {"r²SCAN+rVV10": 0.16}}, {"quantity": "reaction energy", "definition": "The energy of the products apart less that of the reactants apart. It's negative where the step releases energy. The surface after was relaxed from this path's end, and may not be in its lowest form.", "eV": {"r²SCAN+rVV10": 0.05, "CCSD(T) on a cluster": 0.1, "HSE06-D3(BJ)": 0.11, "rev-vdW-DF2": 0.04, "RPBE": -0.33, "ωB97M-V on a cluster": 0.1}, "agreement": "The slab's 3 methods with dispersion agree on the sign, and span 0.07 eV. RPBE, without dispersion, has the opposite sign to r²SCAN+rVV10.", "zero_point_term_to_add_eV": {"r²SCAN+rVV10": 0.06}}, {"quantity": "reaction energy before anything leaves", "definition": "The energy of the path's end less that of the reactants apart.", "eV": {"r²SCAN+rVV10": -0.96, "CCSD(T) on a cluster": -0.75, "HSE06-D3(BJ)": -0.76, "rev-vdW-DF2": -0.78, "RPBE": -0.23, "ωB97M-V on a cluster": -0.79}, "agreement": "The slab's 3 methods with dispersion agree on the sign, and span 0.20 eV, or 21% of r²SCAN+rVV10's value. RPBE, without dispersion, has the same sign as r²SCAN+rVV10.", "zero_point_term_to_add_eV": {"r²SCAN+rVV10": 0.17}}, {"quantity": "desorption energy of what leaves", "definition": "The energy of the products apart less that of the path's end. It includes the surface's relaxation afterwards, and no barrier to it was searched for.", "eV": {"r²SCAN+rVV10": 1.01, "CCSD(T) on a cluster": 0.85, "HSE06-D3(BJ)": 0.87, "rev-vdW-DF2": 0.82, "RPBE": -0.09, "ωB97M-V on a cluster": 0.89}, "agreement": "The slab's 3 methods with dispersion agree on the sign, and span 0.19 eV, or 19% of r²SCAN+rVV10's value. RPBE, without dispersion, has the opposite sign to r²SCAN+rVV10.", "zero_point_term_to_add_eV": {"r²SCAN+rVV10": -0.11}}], "rate_constants": {"about": "log₁₀ of rates in s⁻¹ over one saddle at one site, by harmonic transition-state theory. Each takes its method's energies, and r²SCAN+rVV10's quantum vibrations of the atoms that the zero-point terms cover, with those under 50 cm⁻¹ raised to that. The spread is that of the methods with dispersion. It isn't the whole error, since tunnelling, other paths, anharmonic motion and the other atoms' entropy are left out. None is given where a barrier is too low for the theory, or from a molecule that the method binds by under 3kT. They haven't been checked against measurements, and aren't rates of growth or etching.", "tables": [{"of": "From the adsorbed complex over saddle 1. The molecule can desorb instead, so this doesn't rank gases by how readily they react. The products lie above this saddle, so the whole step can be far slower.", "rates": [{"celsius": 25, "log10_per_second": {"r²SCAN+rVV10": -3.1, "CCSD(T) on a cluster": -9.0, "HSE06-D3(BJ)": -6.2, "rev-vdW-DF2": -3.4, "RPBE": -10.7, "ωB97M-V on a cluster": -6.5}, "spread_in_decades": 5.9}, {"celsius": 250, "log10_per_second": {"r²SCAN+rVV10": 3.1, "CCSD(T) on a cluster": -0.2, "HSE06-D3(BJ)": 1.4, "rev-vdW-DF2": 3.0, "RPBE": -1.2, "ωB97M-V on a cluster": 1.2}, "spread_in_decades": 3.3}, {"celsius": 600, "log10_per_second": {"r²SCAN+rVV10": 6.4, "CCSD(T) on a cluster": 4.4, "HSE06-D3(BJ)": 5.4, "rev-vdW-DF2": 6.3, "RPBE": 3.8, "ωB97M-V on a cluster": 5.3}, "spread_in_decades": 2.0}]}, {"of": "Backwards from the path's end over saddle 1. The molecule can desorb instead, so this doesn't rank gases by how readily they react.", "rates": [{"celsius": 25, "log10_per_second": {"r²SCAN+rVV10": 1.6, "CCSD(T) on a cluster": -3.7, "HSE06-D3(BJ)": 0.0, "rev-vdW-DF2": 2.1, "RPBE": null, "ωB97M-V on a cluster": -1.2}, "spread_in_decades": 5.8}, {"celsius": 250, "log10_per_second": {"r²SCAN+rVV10": 5.6, "CCSD(T) on a cluster": 2.5, "HSE06-D3(BJ)": 4.6, "rev-vdW-DF2": 5.9, "RPBE": null, "ωB97M-V on a cluster": 4.0}, "spread_in_decades": 3.4}, {"celsius": 600, "log10_per_second": {"r²SCAN+rVV10": 7.6, "CCSD(T) on a cluster": 5.8, "HSE06-D3(BJ)": 7.0, "rev-vdW-DF2": 7.8, "RPBE": null, "ωB97M-V on a cluster": 6.6}, "spread_in_decades": 2.0}]}]}, "notes": ["A separate search over sites and conformers found no product of this equation alone that lies more than 0.05 eV below this path's."], "states": {"about": "All of these are r²SCAN+rVV10's, unless a key names another method. An atom's number is its place in the cell, and a bonded neighbour is any atom within about 1.3 times the sum of the covalent radii, which at a saddle can be a mere contact. Energies count from the surface before the step, with any arriving gas far away. An imaginary wavenumber is from DFT's curvature along a direction that the optimiser's model gave, so its size is roughly a lower limit. Stiff vibrations are the harmonic ones above 1300 cm⁻¹, of the atoms around the reacting bonds alone. A slab's gap and edges are those of the whole thin slab at its k-points, surface states and underside included, so they aren't the material's own. Where a molecule has no bound empty level, its LUMO is a state of its box. The dipole is the whole cell's, and is positive where its positive end is on top. Bader's charges are from VASP's smooth valence density, in basins that critic2 found, and in tests lay up to 0.23 e from those of our DFT code (about 6% of Si's, and 10% of H's). Bader's charges are left out where their basins were doubtful, and on a slab with covalent bonds between like atoms, where their signs can mislead. Hirshfeld's are on another scale, and are usually several times smaller. ", "in_order": [{"state": "the surface before the step", "is": "a minimum", "lengths_Å": {"Si79–O70": 1.59}, "bonded_neighbours_Å": {"O70": "Si79 1.59, Si72 1.63", "Si79": "F97 1.56, F94 1.57, F95 1.58, O70 1.59"}, "bader_charges_e": {"O70": -1.61, "Si79": 3.28}, "hirshfeld_charges_e": {"O70": -0.3, "Si79": 0.66}, "gap_eV": {"r²SCAN+rVV10": 5.65, "HSE06-D3(BJ)": 6.79}, "band_edges_from_the_vacuum_eV": {"r²SCAN+rVV10": {"highest_filled": -7.97, "lowest_empty": -2.32}, "HSE06-D3(BJ)": {"highest_filled": -8.91, "lowest_empty": -2.13}}, "dipole_e_Å": -0.83, "angles_deg": {"Si79–O70–Si72": 144}}, {"state": "the first arriving gas", "is": "a molecule of HF", "lengths_Å": {"F99–H100": 0.92}, "stiff_vibrations_per_cm": [4055], "bonded_neighbours_Å": {"F99": "H100 0.92", "H100": "F99 0.92"}, "bader_charges_e": {"F99": -0.77, "H100": 0.77}, "hirshfeld_charges_e": {"F99": -0.22, "H100": 0.22}, "homo_lumo_gap_eV": {"r²SCAN+rVV10": 9.72, "HSE06-D3(BJ)": 10.73}}, {"state": "the second arriving gas", "is": "a molecule of HF", "lengths_Å": {"F101–H102": 0.92}, "stiff_vibrations_per_cm": [4055], "bonded_neighbours_Å": {"F101": "H102 0.92", "H102": "F101 0.92"}, "bader_charges_e": {"F101": -0.77, "H102": 0.77}, "hirshfeld_charges_e": {"F101": -0.22, "H102": 0.22}, "homo_lumo_gap_eV": {"r²SCAN+rVV10": 9.72, "HSE06-D3(BJ)": 10.73}}, {"state": "the adsorbed complex", "is": "a minimum off the path, the lowest that was found with the gas whole, which may lie at another site", "energy_eV": -1.25, "lengths_Å": {"F101–H100": 1.54, "F99–H100": 0.96, "F101–H102": 0.97, "H102–O80": 1.54, "F99–H92": 1.73}, "stiff_vibrations_per_cm": [2957, 3329], "bonded_neighbours_Å": {"O80": "H96 0.97, Si75 1.65", "H92": "O91 0.97", "F99": "H100 0.96", "H100": "F99 0.96", "F101": "H102 0.97", "H102": "F101 0.97"}, "bader_charges_e": {"O80": -1.46, "H92": 0.72, "F99": -0.83, "H100": 0.81, "F101": -0.8, "H102": 0.78, "sum over the atoms from the gas": -0.05}, "hirshfeld_charges_e": {"O80": -0.24, "H92": 0.13, "F99": -0.16, "H100": 0.14, "F101": -0.16, "H102": 0.14}, "gap_eV": {"r²SCAN+rVV10": 5.69, "HSE06-D3(BJ)": 6.83}, "dipole_e_Å": -0.73}, {"state": "the path's start", "is": "a minimum", "energy_eV": -0.67, "lengths_Å": {"Si79–F99": 2.98, "F101–H100": 1.74, "O70–H102": 1.72, "F99–H100": 0.94, "F101–H102": 0.95, "Si79–O70": 1.63}}, {"state": "saddle 1", "is": "a saddle", "energy_eV": -0.28, "lengths_Å": {"Si79–F99": 1.89, "F101–H100": 1.18, "O70–H102": 1.21, "F99–H100": 1.12, "F101–H102": 1.14, "Si79–O70": 1.71}, "angles_deg": {"H100–F99–Si79": 115, "O70–Si79–F99": 85, "F99–H100–F101": 158, "H102–F101–H100": 84, "F101–H102–O70": 162, "Si79–O70–H102": 116}, "imaginary_wavenumber_per_cm": 632, "stiff_vibrations_per_cm": [1371, 1726, 2033], "bonded_neighbours_Å": {"O70": "H102 1.21, Si72 1.69, Si79 1.71", "Si79": "F95 1.58, F97 1.59, F94 1.62, F99 1.89, O70 1.71", "F99": "H100 1.12, Si79 1.89", "H100": "F99 1.12, F101 1.18", "F101": "H102 1.14, H100 1.18", "H102": "F101 1.14, O70 1.21"}, "bader_charges_e": {"O70": -1.56, "Si79": 3.29, "F99": -0.81, "H100": 0.75, "F101": -0.74, "H102": 0.71}, "hirshfeld_charges_e": {"O70": -0.22, "Si79": 0.59, "F99": -0.12, "H100": 0.14, "F101": -0.12, "H102": 0.12}, "gap_eV": {"r²SCAN+rVV10": 5.69, "HSE06-D3(BJ)": 6.83}, "dipole_e_Å": -0.9}, {"state": "intermediate 1", "is": "a minimum", "energy_eV": -0.91, "lengths_Å": {"Si79–F99": 1.58, "F101–H100": 0.95, "O70–H102": 0.98, "F99–H100": 3.39, "F101–H102": 1.67, "Si79–O70": 2.01}}, {"state": "saddle 2", "is": "a saddle", "energy_eV": -0.88, "lengths_Å": {"Si79–F99": 1.57, "F101–H100": 0.94, "O70–H102": 0.97, "F99–H100": 3.05, "F101–H102": 1.75, "Si79–O70": 2.36}, "angles_deg": {"H100–F99–Si79": 114, "O70–Si79–F99": 77, "F99–H100–F101": 72, "H102–F101–H100": 127, "F101–H102–O70": 167, "Si79–O70–H102": 104}, "stiff_vibrations_per_cm": [3543, 3631], "bonded_neighbours_Å": {"O70": "H102 0.97, Si72 1.64", "Si79": "F94 1.57, F99 1.57, F97 1.57, F95 1.60", "F99": "Si79 1.57", "H100": "F101 0.94", "F101": "H100 0.94", "H102": "O70 0.97"}, "hirshfeld_charges_e": {"O70": -0.26, "Si79": 0.64, "F99": -0.17, "H100": 0.16, "F101": -0.15, "H102": 0.13}, "gap_eV": {"r²SCAN+rVV10": 5.66, "HSE06-D3(BJ)": 6.81}, "dipole_e_Å": -0.93}, {"state": "the path's end", "is": "a minimum", "energy_eV": -0.96, "lengths_Å": {"Si79–F99": 1.56, "F101–H100": 0.94, "O70–H102": 0.97, "F99–H100": 2.56, "F101–H102": 1.81, "Si79–O70": 2.94}, "stiff_vibrations_per_cm": [3636, 3725], "bonded_neighbours_Å": {"O70": "H102 0.97, Si72 1.62", "Si79": "F94 1.56, F99 1.56, F97 1.56, F95 1.57", "F99": "Si79 1.56", "H100": "F101 0.94", "F101": "H100 0.94", "H102": "O70 0.97"}, "bader_charges_e": {"O70": -1.49, "Si79": 3.3, "F99": -0.83, "H100": 0.79, "F101": -0.8, "H102": 0.7}, "hirshfeld_charges_e": {"O70": -0.29, "Si79": 0.66, "F99": -0.16, "H100": 0.16, "F101": -0.15, "H102": 0.13}, "gap_eV": {"r²SCAN+rVV10": 5.66, "HSE06-D3(BJ)": 6.81}, "dipole_e_Å": -0.75}, {"state": "the surface after the step", "is": "a minimum", "lengths_Å": {"O70–H102": 0.96}, "stiff_vibrations_per_cm": [3863], "bonded_neighbours_Å": {"O70": "H102 0.96, Si72 1.62", "H102": "O70 0.96"}, "bader_charges_e": {"O70": -1.45, "H102": 0.66}, "hirshfeld_charges_e": {"O70": -0.3, "H102": 0.18}, "gap_eV": {"r²SCAN+rVV10": 5.66, "HSE06-D3(BJ)": 6.78}, "band_edges_from_the_vacuum_eV": {"r²SCAN+rVV10": {"highest_filled": -7.46, "lowest_empty": -1.8}, "HSE06-D3(BJ)": {"highest_filled": -8.41, "lowest_empty": -1.63}}, "dipole_e_Å": -0.42}, {"state": "the first leaving gas", "is": "a molecule of HF", "lengths_Å": {"F101–H100": 0.92}, "stiff_vibrations_per_cm": [4053], "bonded_neighbours_Å": {"H100": "F101 0.92", "F101": "H100 0.92"}, "bader_charges_e": {"H100": 0.76, "F101": -0.76}, "hirshfeld_charges_e": {"H100": 0.22, "F101": -0.22}, "homo_lumo_gap_eV": {"r²SCAN+rVV10": 9.71, "HSE06-D3(BJ)": 10.72}}, {"state": "the second leaving gas", "is": "a molecule of SiF₄", "lengths_Å": {"Si79–F99": 1.56}, "bonded_neighbours_Å": {"Si79": "F97 1.56, F95 1.56, F94 1.56, F99 1.56", "F99": "Si79 1.56"}, "bader_charges_e": {"Si79": 3.3, "F99": -0.82}, "hirshfeld_charges_e": {"Si79": 0.7, "F99": -0.17}, "homo_lumo_gap_eV": {"r²SCAN+rVV10": 10.5, "HSE06-D3(BJ)": 11.51}}]}, "structures": {"about": "Positions in Å of the reacting groups and the atoms that hold them, with the vacuum along +z. The minima and saddles are r²SCAN+rVV10's. The slab is periodic in its plane, so two bonded atoms may be printed a cell apart.", "the path's start": "O70 7.07 6.68 15.52; Si72 6.77 5.48 14.42; Si79 8.52 7.33 15.90; F94 9.61 6.21 15.69; F95 8.56 7.78 17.38; F97 8.87 8.49 14.91; F99 6.74 9.65 16.46; H100 5.87 9.39 16.26; F101 4.83 8.08 15.77; H102 5.57 7.50 15.71", "saddle 1": "O70 6.84 6.73 15.44; Si72 6.73 5.44 14.36; Si79 8.23 7.64 15.83; F94 9.22 6.38 15.58; F95 8.63 7.89 17.34; F97 8.83 8.55 14.68; F99 7.01 9.05 16.10; H100 5.94 8.79 15.95; F101 5.00 8.12 15.70; H102 5.78 7.30 15.55", "saddle 2": "O70 6.94 6.71 15.50; Si72 6.71 5.51 14.42; Si79 8.80 8.05 16.06; F94 9.41 6.62 16.20; F95 10.03 8.98 16.50; F97 8.58 8.51 14.57; F99 7.71 8.52 17.08; H100 5.13 9.48 15.76; F101 5.02 8.57 15.97; H102 6.17 7.27 15.71", "the path's end": "O70 6.99 6.72 15.50; Si72 6.71 5.53 14.44; Si79 9.07 8.70 16.11; F94 9.36 7.48 17.04; F95 10.11 9.82 16.49; F97 9.28 8.33 14.60; F99 7.65 9.30 16.36; H100 5.15 9.42 15.84; F101 4.96 8.52 16.04; H102 6.24 7.27 15.77"}, "notes_on_the_results": {"doubts": ["The path's start lies 0.58 eV above the adsorbed complex. No path up to it was converged, so a higher saddle may lie there."]}, "run_times": ["search for the lowest product with the learned potential PET-MAD and D3(BJ), 4 runs (96 to 102 atoms): 369 to 460 s each on 16 vCPUs (AMD EPYC, Intel Xeon).", "relaxations with the learned potential PET-MAD and D3(BJ) (98 atoms): 526 s on 8 vCPUs (AMD EPYC).", "search for the step's paths with the learned potential PET-MAD and D3(BJ) (102 atoms): 5,467 s on 16 vCPUs (AMD EPYC).", "starts for a second search with the learned potential PET-MAD and D3(BJ) (102 atoms): 436 s on 8 vCPUs (AMD EPYC).", "searches for saddles and their ends with a learned potential, and not DFT (102 atoms): 80 s on one shared H100.", "single points on a second search's paths with the learned potential PET-MAD and D3(BJ) (102 atoms): 151 s on 4 vCPUs (Intel Xeon).", "first guesses at the step's saddles with the learned potential PET-MAD and D3(BJ) (100 atoms): 238 s on 16 vCPUs (Intel Xeon).", "relaxations with a learned potential, and not DFT (95 atoms): 26 s on one shared H100.", "checks of the proposed structures with the learned potential PET-MAD and D3(BJ) (100 atoms): 47 s on 8 vCPUs (AMD EPYC).", "search for adsorbed complexes with the learned potential PET-MAD and D3(BJ), 2 runs (102 atoms): 509 to 706 s each on 16 vCPUs (AMD EPYC, Intel Xeon).", "single points of a molecule or a capped cluster in HSE06-D3(BJ), ωB97M-V, r²SCAN+rVV10, in a triple-zeta basis, in PySCF, 9 runs (2 to 13 atoms): 6 to 88 s each on 8 vCPUs (AMD EPYC, Intel Xeon).", "CCSD(T) of a molecule or a capped cluster in a triple-zeta basis, with MP2 in a quadruple-zeta one, in PySCF, 5 runs (2 to 9 atoms): 6 to 79 s each on 8 vCPUs (AMD EPYC, Intel Xeon).", "CCSD(T) of a molecule or a capped cluster in a triple-zeta basis, with MP2 in a quadruple-zeta one, in PySCF, 4 runs (13 atoms): 235 to 409 s each on 16 vCPUs (AMD EPYC, Intel Xeon)."]}